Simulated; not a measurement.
{"title": "Selective deposition: MoCl₅ [molybdenum pentachloride] on a layer of the inhibitor hexyne [3-hexyne] on bare Pt(111)", "layer": {"each_molecule_binds_by": "hexyne → C₆H₉* + ½ H₂", "molecules_in_the_full_cell": 5, "molecules_per_nm2": 3.0, "note": "The layer is taken as given here, whether or not it would form and last at a process's temperature."}, "notation": "A star marks what is bound to the surface, and an inhibitor's group is written as its formula in square brackets.", "series": [{"series": "Selective deposition: MoCl₅ [molybdenum pentachloride] on a layer of hexyne [3-hexyne] on each surface", "what_changes": "the surface"}, {"series": "Selective deposition: each precursor on a layer of hexyne [3-hexyne] on bare Pt(111)", "what_changes": "the precursor"}, {"series": "Selective deposition: MoCl₅ [molybdenum pentachloride] on a layer of each inhibitor on bare Pt(111)", "what_changes": "the inhibitor"}], "method": {"slab": "The slab was cut from the bulk crystal, with 4 atomic layers. The lowest 2 are held at the bulk's places. Its pattern was then repeated in a wider cell. Learned potentials proposed the layer's packing. For this record DFT relaxed all but the 50 held atoms of the slab's 175 (Pt₁₀₀C₃₀H₄₅), in a periodic cell of 13.88 by 13.88 Å at 120° (1.67 nm²) that is 27.5 Å high. Those atoms and that height are the full layer's.", "dft": "Plane-wave PAW DFT, with a cutoff of 570 eV (around which the plane waves fade out), a 2×2 mesh of k-points shifted from Γ by 0.5 and 0.5 of a step, Gaussian smearing of 0.2 eV and a dipole correction. Each gas is one molecule in a box, at the same cutoff. Structures were converged on r²SCAN+rVV10's own forces, to 0.05 eV/Å, or at worst 0.1, unless a doubt says otherwise, by our optimiser, in which a learned potential only chooses the next point. Each energy is then a single point with a search for lower electronic states, magnetic ones included. The values in optB88-vdW and rev-vdW-DF2 are such single points on r²SCAN+rVV10's structures, and not those methods' own minima or saddles.", "search": "The structures were proposed by the potential PET-MAD (PET-MAD-S 1.6, learned from r²SCAN without spin), with D3(BJ) added. For binding, the whole precursor was dropped on the layer from up to 32 starts, and the lowest were briefly annealed with the layer. A reaction's own start counts as bound too, unless the potential's way in to it has a hump that would hinder it. A lower start behind such a hump is noted, or listed as a reaction if it binds by over 1.8 eV. Each search's energies count from the lowest, in DFT, of a few forms of the layer alone, among them any lower one that it had itself made. These reactions were searched, unless a note says otherwise: the sort that is fastest on the clean face and up to two others, at the roomiest places that the layer leaves, and the likeliest of a few sorts of attack on the inhibitor. For each, the precursor was lowered into the layer from up to 32 starts, held with its bonds half made, and annealed. The lowest structures were climbed to saddles, or scanned along those bonds. Where the top was low, the precursor was also drawn back out by stages, to look for a higher point on its way in. DFT then converged the best path's top and its products, but didn't follow the path between them. A saddle has a negative curvature in DFT along the reacting bonds, and may have soft unstable motions besides. Where none was reached, the top is a structure that springs held, without the springs' energy, which can lie above or below the true saddle. Where the way in has a top too, the values are for the one whose free energy at 500 K is estimated to be higher, and each rate takes whichever is higher by its own method and temperature. A second learned potential also annealed some of the best structures, and its structure is used where DFT found that clearly lower. A lower pose or path, or another reaction altogether, may exist.", "warnings": "The optimiser's points go through the program's interface for dynamics, which can warn of a trajectory's energy whenever the search jumps to an unrelated structure. A real change of electronic state at a given structure shows against its single point, and is then listed as a doubt.", "states": "All of these are r²SCAN+rVV10's, unless a key names another method. An atom's number is its place in the cell, and a bonded neighbour is any atom within about 1.3 times the sum of the covalent radii, which at a saddle can be a mere contact. Energies count from the surface before the step, with any arriving gas far away. Atoms' moments are Hirshfeld's. The dipole is the whole cell's, and is positive where its positive end is on top. The room above a site is the mean distance to the inhibitors' nearest heavy atom from points 1.5, 3 and 4.5 Å above it, each counted up to 6 Å. Positions are those of the precursor and the atoms that hold it, with the vacuum along +z.", "rates": "Rates are by transition-state theory, from each named method's energies on r²SCAN+rVV10's structures, with a value for each temperature. The spread is the range of the methods' logarithms. rev-vdW-DF2 and optB88-vdW are close kin, so their agreement shows little. Gases are ideal, with their translation, rigid rotation, symmetry number and spin. Vibrations from the clean face are r²SCAN+rVV10's harmonic ones for the same sort of state without the inhibitor, so they leave out any entropy that crowding takes. Estimated vibrations come from a rule of ours, which turns a gas's rigid motions into soft vibrations and is fitted to calculated ones, so their prefactors are only typical ones. On 919 calculated states, most of them outside that fit, it misses the free energy's thermal part by 12% on average (about 13-fold in a rate at 280 °C), and by far more with bulky ligands, so it's shifted to match a like calculated state where there is one. Every site is taken to cover 0.2 nm², to match the calculated one, to ignore its neighbours and to trap each molecule that strikes it while it's empty. Desorption follows from that by detailed balance. “At once” marks a constant over kT/h, about 10¹³ s⁻¹, where this theory fails and no spread is given. A reaction's rate is how fast an unreacted site is converted for good, if that were its only reaction. A product can fall back until its by-product leaves, or until a further step uses it up, which is assumed to take a second. Only the time that a site spends unreacted is counted, so a rate can exceed that step's. The rate includes the wait for a molecule, so it can't exceed the collisions, and methods that all reach that limit may still differ on the barrier. Tunnelling, other conformers and a weakly bound molecule's free gliding are left out, so the spread isn't the whole error. These are single steps on an ideal face, and not rates of growth."}, "known_errors": ["This method's transition states missed our check against measurements: r²SCAN+rVV10 put 18 of 19, mostly of small molecules on silicon and metals, lower against the gas than experiments do, and was off by 0.38 eV on average (76% of their mean size, or 3.7 decades in a rate at 250 °C), and rev-vdW-DF2 by 0.30 eV (59%). A second check judged r²SCAN+rVV10's mean errors by pass marks that we fixed beforehand. Its measurements are mostly of small molecules, and its desorptions mostly of weakly bound ones, near 200 K. The 55 free-energy barriers to desorption from metals were 22% off, mostly too high, which passes, but is no better than guessing one value for all (rev-vdW-DF2 was 30% off, mostly too low, and misses). Without Au and Ag r²SCAN+rVV10's error is 32%, which would miss. The 31 on bare oxides and graphite were 18% off, which passes (rev-vdW-DF2 was 29% off, and misses). The 20 prefactors of desorption were 1.5 decades off, mostly too high, which only just passes, but is no better than guessing one value for all. The 16 free-energy barriers to a first reaction on metals were 26% off, mostly too low, which misses (rev-vdW-DF2 was 26% off, mostly too low, and misses). The 14 free-energy barriers to a layer's decomposition on metals were 51% off, mostly too high, which misses, and is no better than guessing one value for all (rev-vdW-DF2 was 50% off, and misses). The worst was four times too high, in a perfect layer that left its fragments no free site, and 3 more layers gave no value. The 10 chances that a precursor reacts at a collision were 4.2 decades off, too high in 8, which misses, and is no better than guessing one value for all (rev-vdW-DF2 was 4.0 decades off, too high in 8, and misses). About half of those references are our estimates from the dose that saturates a face, whereas the calculation is for its best site. The 12 chances that H₂ or CH₄ reacts at a collision with a metal were 1.6 decades off, too high in 12, which passes (rev-vdW-DF2 was 1.0 decades off, too high in 10, and passes). The 43 full layers' densities were 27% off, which misses. On metals the outcome was right for 42 of 43 molecules that react on heating, and 18 of 27 that leave whole, which misses. Another 5 of its slowest cases hadn't ended. No rate was checked for a precursor of Mo, Ru or Hf, on a native oxide, or for any precursor on a layer.", "The layer is one packing in a small periodic cell, on an ideal slab, and a missing molecule repeats in every cell. A real layer has a range of gaps, and boundaries and dirt, and can spread aside to make room. A co-reactant can also change it, as by hydrolysing a silane's remaining ligands. So these numbers don't say whether a real film grows. No barrier in a layer has been checked against a measurement.", "Forty cases on layers were searched again, from another seed and with twice the effort. In r²SCAN+rVV10, 76 bound states moved by 0.06 eV on average (5% of the binding), and three were lower by 0.2 to 0.9 eV. 126 reactions' tops moved by 0.15 eV (13% of their mean distance from the gas's level): 12 were lower by 0.2 to 1.3 eV, and 14 higher by 0.2 to 1.0. So the fastest rate at 250 °C moved over a hundredfold on 17 of 75 faces. Both searches share their potentials and their rules for sites, and can miss the same path.", "Outside the rates, energies are electronic ones, extrapolated to no smearing, with no zero-point, thermal or entropy terms and no spin–orbit coupling. They hold for this slab and coverage, and the slab's size wasn't varied for this case.", "These are calculated steps on ideal slabs, and no forecast of whether or where a film grows, even where the methods agree. A rule that we built on such steps called 22 of 50 published cases of selective deposition rightly (44%), where always saying “no selectivity” gets 25."], "on_the_full_layer": {"the_layer_alone": {"room_above_the_roomiest_site_Å": 2.6, "work_function_eV": 3.57, "dipole_e_Å": 2.1}, "binding": {"doubts": ["Some of these results are doubtful; see the notes after them."], "value": {"quantity": "adsorption energy of the whole precursor, which is negative where it binds", "eV": {"r²SCAN+rVV10": -1.7, "optB88-vdW": -1.66, "rev-vdW-DF2": -1.38}, "agreement": "The slab's 3 methods with dispersion agree on the sign, and span 0.32 eV, or 19% of r²SCAN+rVV10's value."}, "held_by": "the charge that it has traded with the surface, with no bond or hydrogen bond, going by distances", "shortest_distances_Å": {"its Cl to an inhibitor's H": 2.65}, "height_of_its_Mo_above_the_undisturbed_layer's_highest_heavy_atom_Å": 2.0, "bader_charge_of_the_bound_molecule_e": -0.76, "notes_on_the_results": {"doubts": ["The bound precursor is partly or wholly an ion, with no bond to the face or the layer. Such ions repel, so this binding holds only for about one to a cell, and doesn't show that they would fill the sites. No hybrid checked that transfer of charge, which semilocal functionals tend to overstate."]}}, "reactions": [{"sort": "scission of its Mo–Cl bond", "equation": "MoCl₅ → MoCl₄* + Cl*", "outcome": "DFT converged a saddle.", "doubts": ["Some of these results are doubtful; see the notes after them."], "values": [{"quantity": "energy of the saddle, from the layer and the gas apart", "eV": {"r²SCAN+rVV10": 0.73, "optB88-vdW": 0.51, "rev-vdW-DF2": 0.93}, "agreement": "The slab's 3 methods with dispersion agree on the sign, and span 0.42 eV, or 58% of r²SCAN+rVV10's value."}, {"quantity": "barrier, from the bound precursor to the saddle", "eV": {"r²SCAN+rVV10": 2.43, "optB88-vdW": 2.17, "rev-vdW-DF2": 2.31}, "agreement": "The slab's 3 methods with dispersion span 0.26 eV, or 11% of r²SCAN+rVV10's value."}, {"quantity": "that top less the same reaction's on the clean face, each from its own reactants apart, in its own cell and at its own best site, which needn't be the same one", "eV": {"r²SCAN+rVV10": 3.84, "optB88-vdW": 2.85, "rev-vdW-DF2": 3.28}, "agreement": "The slab's 3 methods with dispersion agree on the sign, and span 0.99 eV, or 26% of r²SCAN+rVV10's value."}, {"quantity": "reaction energy with all the products on the surface, from the layer and the gas apart", "eV": {"r²SCAN+rVV10": 0.39, "optB88-vdW": 0.13, "rev-vdW-DF2": 0.59}, "agreement": "The slab's 3 methods with dispersion agree on the sign, and span 0.46 eV, or 118% of r²SCAN+rVV10's value."}], "states": [{"state": "the reaction's top", "energy_eV": 0.73, "lengths_Å": {"Mo176–Cl177": 2.37, "Mo176–Pt93": 2.95, "Cl177–Pt88": 3.3}, "height_of_its_Mo_above_the_undisturbed_layer's_highest_heavy_atom_Å": 1.0, "bonded_neighbours_Å": {"Pt88": "9 Pt at 2.63 to 2.85", "Pt93": "C136 2.07, Cl177 2.34, Pt88 2.63, Pt89 2.66, Mo176 2.95", "Mo176": "Cl178 2.30, Cl179 2.31, Cl181 2.36, Cl177 2.37, Cl180 2.39, Pt93 2.95", "Cl177": "Pt93 2.34, Mo176 2.37"}, "bader_charges_e": {"Pt88": -0.03, "Pt93": 0.06, "Mo176": 1.82, "Cl177": -0.45}, "moments_muB": {"cell": 1.26, "Pt88": -0.04, "Pt93": -0.07, "Mo176": 1.41, "Cl177": 0.03}, "work_function_eV": 5.43, "dipole_e_Å": 0.38}, {"state": "the products on the surface", "energy_eV": 0.39, "lengths_Å": {"Mo176–Cl177": 3.41, "Mo176–Pt93": 2.33, "Cl177–Pt88": 2.34}, "height_of_its_Mo_above_the_undisturbed_layer's_highest_heavy_atom_Å": 1.1, "bonded_neighbours_Å": {"Pt88": "Cl177 2.34, 8 Pt at 2.71 to 2.86", "Pt93": "C136 2.04, Mo176 2.33, Cl177 2.38, Pt89 2.91", "Mo176": "Cl179 2.31, Cl178 2.33, Cl181 2.33, Cl180 2.33, Pt93 2.33", "Cl177": "Pt88 2.34, Pt93 2.38"}, "bader_charges_e": {"Pt88": 0.1, "Pt93": 0.01, "Mo176": 1.83, "Cl177": -0.39}, "moments_muB": {"cell": 0.94, "Pt88": 0.0, "Pt93": -0.05, "Mo176": 0.89, "Cl177": 0.0}, "work_function_eV": 5.32, "dipole_e_Å": 0.49}], "positions_Å": {"the reaction's top": "Pt88 8.26 1.60 12.76; Pt89 9.63 3.93 12.79; Pt93 8.92 2.72 15.05; C136 9.87 4.45 15.70; Mo176 8.50 1.98 17.88; Cl177 8.22 0.67 15.92; Cl178 8.85 0.04 19.06; Cl179 8.11 4.08 18.77; Cl180 6.16 1.65 18.26; Cl181 10.81 2.36 18.12"}, "notes_on_the_results": {"doubts": ["Its saddle wasn't followed down to the reactants and the products.", "The search drew one of the face's own Pt atoms 2.4 Å up, and the energies include that. No barrier to that was calculated.", "The search drew one of the face's own Pt atoms 3.1 Å up in the products, and the energies include that. No barrier to that was calculated."]}}], "not_searched": ["No attack on the inhibitor was searched, since none of the usual sorts suits it and this precursor."], "note_on_the_rates": "They have each molecule wait as the bound ion, whose coverage isn't known. For the gas meeting an empty site, which is an upper limit, the fastest has a log10 rate of -18.4 per site per second at 250 °C in r²SCAN+rVV10.", "rates": {"celsius": [250, 400, 550], "gas_pressure_Pa": 10, "log10_collisions_with_a_site_per_second": [4.1, 4.1, 4.0], "the_whole_molecule": {"vibrations": "estimated", "entropy_of_adsorption_J_per_mol_K_at_400_C_and_1_bar": -172, "desorption": {"log10_prefactor_per_second_at_400_C": 16.8, "arrhenius_activation_energy_eV_at_400_C": {"r²SCAN+rVV10": 1.55, "rev-vdW-DF2": 1.24, "optB88-vdW": 1.51}, "log10_rate_constant_per_second": {"r²SCAN+rVV10": [1.8, 5.2, 7.3], "rev-vdW-DF2": [4.9, 7.6, 9.3], "optB88-vdW": [2.2, 5.5, 7.6], "spread": [3.1, 2.4, 2.0]}}, "log10_share_of_sites_taken_if_it_did_not_react": {"r²SCAN+rVV10": [0.0, -1.2, -3.3], "rev-vdW-DF2": [-0.8, -3.5, -5.2], "optB88-vdW": [0.0, -1.4, -3.5], "spread": [0.8, 2.3, 1.9]}}, "reactions": [{"equation": "MoCl₅ → MoCl₄* + Cl*", "note": "By r²SCAN+rVV10 at 250 °C its product mostly falls back, so its rate rests on the assumed further step, and would be higher if that is quicker.", "vibrations": "from the clean face and estimated", "over_its_transition_state_from_the_bound_molecule": {"log10_prefactor_per_second_at_400_C": 11.9, "arrhenius_activation_energy_eV_at_400_C": {"r²SCAN+rVV10": 2.43, "rev-vdW-DF2": 2.3, "optB88-vdW": 2.16}, "log10_rate_constant_per_second": {"r²SCAN+rVV10": [-11.5, -6.3, -3.0], "rev-vdW-DF2": [-10.3, -5.3, -2.2], "optB88-vdW": [-9.0, -4.3, -1.4], "spread": [2.5, 2.0, 1.6]}}, "log10_reverse_rate_constant_per_second": {"r²SCAN+rVV10": [9.2, 9.9, 10.4], "rev-vdW-DF2": [9.3, 10.0, 10.4], "optB88-vdW": [8.9, 9.7, 10.2], "spread": [0.4, 0.3, 0.2]}, "log10_rate_of_first_reaching_its_product_per_site_per_second": {"r²SCAN+rVV10": [-11.5, -7.4, -6.2], "rev-vdW-DF2": [-11.1, -8.9, -7.4], "optB88-vdW": [-9.0, -5.7, -4.9], "spread": [2.5, 3.2, 2.5]}, "log10_rate_per_site_per_second": {"r²SCAN+rVV10": [-20.7, -17.4, -16.6], "rev-vdW-DF2": [-20.4, -18.8, -17.9], "optB88-vdW": [-17.8, -15.4, -15.1], "spread": [2.9, 3.4, 2.8]}}]}}, "on_the_layer_with_one_molecule_missing": {"the_layer_alone": {"room_above_the_roomiest_site_Å": 3.1, "work_function_eV": 3.82, "dipole_e_Å": 1.85}, "binding": {"value": {"quantity": "adsorption energy of the whole precursor, which is negative where it binds", "eV": {"r²SCAN+rVV10": -2.08, "optB88-vdW": -1.77, "rev-vdW-DF2": -1.53}, "agreement": "The slab's 3 methods with dispersion agree on the sign, and span 0.55 eV, or 26% of r²SCAN+rVV10's value."}, "held_by": "bonding of its Cl to the face's Pt", "shortest_distances_Å": {"its Cl to the face's Pt": 2.53}, "height_of_its_Mo_above_the_undisturbed_layer's_highest_heavy_atom_Å": 0.2, "bader_charge_of_the_bound_molecule_e": -0.71}, "reactions": [{"sort": "scission of its Mo–Cl bond", "equation": "MoCl₅ → MoCl₄* + Cl*", "outcome": "DFT converged a saddle. On the way in between the inhibitors, the potential found no hump that lay above both its own top of the reaction and a level 1.1 eV under the gas.", "doubts": ["Some of these results are doubtful; see the notes after them."], "values": [{"quantity": "energy of the saddle, from the layer and the gas apart", "eV": {"r²SCAN+rVV10": -1.49, "optB88-vdW": -1.03, "rev-vdW-DF2": -0.84}, "agreement": "The slab's 3 methods with dispersion agree on the sign, and span 0.65 eV, or 44% of r²SCAN+rVV10's value."}, {"quantity": "barrier, from the bound precursor to the saddle", "eV": {"r²SCAN+rVV10": 0.59, "optB88-vdW": 0.74, "rev-vdW-DF2": 0.69}, "agreement": "The slab's 3 methods with dispersion span 0.15 eV, or 25% of r²SCAN+rVV10's value."}, {"quantity": "that top less the same reaction's on the clean face, each from its own reactants apart, in its own cell and at its own best site, which needn't be the same one", "eV": {"r²SCAN+rVV10": 1.62, "optB88-vdW": 1.32, "rev-vdW-DF2": 1.51}, "agreement": "The slab's 3 methods with dispersion agree on the sign, and span 0.30 eV, or 19% of r²SCAN+rVV10's value."}, {"quantity": "reaction energy with all the products on the surface, from the layer and the gas apart", "eV": {"r²SCAN+rVV10": -1.84, "optB88-vdW": -1.34, "rev-vdW-DF2": -1.18}, "agreement": "The slab's 3 methods with dispersion agree on the sign, and span 0.66 eV, or 36% of r²SCAN+rVV10's value."}], "states": [{"state": "the reaction's top", "energy_eV": -1.49, "lengths_Å": {"Mo161–Cl162": 3.28, "Mo161–Pt88": 3.58, "Cl162–Pt84": 2.42}, "height_of_its_Mo_above_the_undisturbed_layer's_highest_heavy_atom_Å": -1.1, "bonded_neighbours_Å": {"Pt84": "Cl162 2.42, 9 Pt at 2.73 to 2.86", "Pt88": "Cl166 2.33, 9 Pt at 2.73 to 2.83", "Mo161": "Cl164 2.27, Cl165 2.32, Cl163 2.33, Cl166 2.47, Pt83 2.53", "Cl162": "Pt84 2.42, Pt81 2.70"}, "bader_charges_e": {"Pt84": 0.07, "Pt88": 0.12, "Mo161": 1.74, "Cl162": -0.44}, "moments_muB": {"cell": 1.95, "Pt84": 0.01, "Pt88": 0.01, "Mo161": 1.54, "Cl162": 0.0}, "work_function_eV": 4.75, "dipole_e_Å": 1.01}, {"state": "the products on the surface", "energy_eV": -1.84, "lengths_Å": {"Mo161–Cl162": 4.13, "Mo161–Pt88": 2.5, "Cl162–Pt84": 2.46}, "height_of_its_Mo_above_the_undisturbed_layer's_highest_heavy_atom_Å": -1.2, "bonded_neighbours_Å": {"Pt84": "Cl162 2.46, 9 Pt at 2.68 to 2.90", "Pt88": "Mo161 2.50, 8 Pt at 2.73 to 3.08", "Mo161": "Cl164 2.29, Cl163 2.30, Cl166 2.33, Cl165 2.46, Pt88 2.50", "Cl162": "Pt81 2.45, Pt84 2.46"}, "bader_charges_e": {"Pt84": 0.07, "Pt88": -0.24, "Mo161": 1.73, "Cl162": -0.39}, "moments_muB": {"cell": 1.63, "Pt84": -0.01, "Pt88": 0.0, "Mo161": 1.53, "Cl162": 0.0}, "work_function_eV": 4.61, "dipole_e_Å": 1.14}], "positions_Å": {"the reaction's top": "Pt81 5.41 6.43 12.76; Pt83 5.54 1.65 13.42; Pt84 6.82 3.98 12.82; Pt88 8.28 1.62 12.84; Mo161 6.31 1.92 15.81; Cl162 6.30 5.07 14.92; Cl163 7.46 3.27 17.33; Cl164 6.45 -0.12 16.79; Cl165 4.39 2.44 17.01; Cl166 8.62 1.37 15.13"}, "notes_on_the_results": {"doubts": ["Its saddle wasn't followed down to the reactants and the products."]}}], "not_searched": ["No further reaction was searched, since in the learned potential the precursor reacts freely with the face itself."], "rates": {"celsius": [250, 400, 550], "gas_pressure_Pa": 10, "log10_collisions_with_a_site_per_second": [4.1, 4.1, 4.0], "the_whole_molecule": {"vibrations": "estimated", "entropy_of_adsorption_J_per_mol_K_at_400_C_and_1_bar": -197, "desorption": {"log10_prefactor_per_second_at_400_C": 18.2, "arrhenius_activation_energy_eV_at_400_C": {"r²SCAN+rVV10": 1.99, "rev-vdW-DF2": 1.45, "optB88-vdW": 1.69}, "log10_rate_constant_per_second": {"r²SCAN+rVV10": [-1.1, 3.2, 5.9], "rev-vdW-DF2": [4.2, 7.3, 9.3], "optB88-vdW": [1.9, 5.5, 7.8], "spread": [5.3, 4.1, 3.4]}}, "log10_share_of_sites_taken_if_it_did_not_react": {"r²SCAN+rVV10": [0.0, -0.1, -1.9], "rev-vdW-DF2": [-0.3, -3.2, -5.2], "optB88-vdW": [0.0, -1.5, -3.8], "spread": [0.3, 3.1, 3.3]}}, "reactions": [{"equation": "MoCl₅ → MoCl₄* + Cl*", "note": "By r²SCAN+rVV10 at 250 °C its product mostly falls back, so its rate rests on the assumed further step, and would be higher if that is quicker, as when its parts move apart on the metal or one of them desorbs.", "vibrations": "from the clean face and estimated", "over_its_transition_state_from_the_bound_molecule": {"log10_prefactor_per_second_at_400_C": 13.2, "arrhenius_activation_energy_eV_at_400_C": {"r²SCAN+rVV10": 0.65, "rev-vdW-DF2": 0.75, "optB88-vdW": 0.8}, "log10_rate_constant_per_second": {"r²SCAN+rVV10": [7.0, 8.4, 9.3], "rev-vdW-DF2": [6.0, 7.6, 8.6], "optB88-vdW": [5.5, 7.2, 8.3], "spread": [1.5, 1.2, 1.0]}}, "log10_reverse_rate_constant_per_second": {"r²SCAN+rVV10": [9.1, 9.8, 10.3], "rev-vdW-DF2": [9.2, 10.0, 10.4], "optB88-vdW": [9.5, 10.1, 10.6], "spread": [0.4, 0.3, 0.3]}, "log10_rate_of_first_reaching_its_product_per_site_per_second": {"r²SCAN+rVV10": [4.1, 4.1, 4.0], "rev-vdW-DF2": [4.1, 3.9, 3.3], "optB88-vdW": [4.1, 4.1, 3.9], "spread": [0.0, 0.2, 0.7]}, "log10_rate_per_site_per_second": {"r²SCAN+rVV10": [-2.1, -1.5, -3.0], "rev-vdW-DF2": [-3.5, -5.6, -7.0], "optB88-vdW": [-4.0, -4.4, -6.0], "spread": [1.9, 4.1, 4.0]}}]}}, "run_times": ["annealing of the layer with the learned potential PET-MAD and D3(BJ), 2 runs (160 to 175 atoms): 310 to 560 s each on 16 vCPUs (Intel Xeon).", "search for the precursor's poses on the layer with the learned potential PET-MAD and D3(BJ), 2 runs (166 to 181 atoms): 792 to 1,179 s each on 16 vCPUs (AMD EPYC).", "search for the precursor's reaction in the layer with the learned potential PET-MAD and D3(BJ), 2 runs (166 to 181 atoms): 3,009 to 5,038 s each on 16 vCPUs (AMD EPYC).", "r²SCAN+rVV10 relaxation of a molecule in the DFT code, with the learned potential PET-MAD choosing the steps (6 atoms): 93 s on 8 vCPUs (AMD EPYC).", "r²SCAN+rVV10 single point of a molecule in the DFT code, with a search for lower electronic states (6 atoms): 97 s on 8 vCPUs (AMD EPYC).", "r²SCAN+rVV10 relaxation, with the learned potential PET-MAD choosing the steps, 5 runs (166 to 181 atoms): 841 to 3,118 s each on 32 vCPUs (AMD EPYC, Intel Xeon).", "anneals by molecular dynamics, and relaxations with a learned potential, and not DFT, 6 runs (166 to 181 atoms): 130 to 185 s each on one shared H100.", "r²SCAN+rVV10 single point, with a search for lower electronic states, 6 runs (166 to 181 atoms): 652 to 1,462 s each on 32 vCPUs (AMD EPYC, Intel Xeon).", "r²SCAN+rVV10 relaxation, with the learned potential PET-MAD choosing the steps, 4 runs (160 to 175 atoms): 167 to 2,613 s each on 16 vCPUs (AMD EPYC, Intel Xeon).", "r²SCAN+rVV10 single point, with a search for lower electronic states, 2 runs (160 to 175 atoms): 1,987 to 5,789 s each on 16 vCPUs (AMD EPYC, Intel Xeon).", "r²SCAN+rVV10 search for a saddle in the DFT code, with the learned potential PET-MAD choosing the steps, 3 runs (166 to 181 atoms): 1,633 to 3,270 s each on 32 vCPUs (AMD EPYC, Intel Xeon).", "rev-vdW-DF2 single point, with a search for lower electronic states, 2 runs (160 to 175 atoms): 944 to 2,721 s each on 16 vCPUs (AMD EPYC, Intel Xeon).", "optB88-vdW single point, with a search for lower electronic states, 2 runs (160 to 175 atoms): 830 to 1,121 s each on 16 vCPUs (AMD EPYC).", "rev-vdW-DF2 single point of a molecule in the DFT code, with a search for lower electronic states (6 atoms): 44 s on 8 vCPUs (AMD EPYC).", "optB88-vdW single point of a molecule in the DFT code, with a search for lower electronic states (6 atoms): 38 s on 8 vCPUs (AMD EPYC).", "rev-vdW-DF2 single point, with a search for lower electronic states, 6 runs (166 to 181 atoms): 483 to 1,417 s each on 32 vCPUs (AMD EPYC, Intel Xeon).", "optB88-vdW single point, with a search for lower electronic states, 6 runs (166 to 181 atoms): 303 to 1,656 s each on 32 vCPUs (AMD EPYC, Intel Xeon)."]}